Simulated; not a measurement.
{"formula": "Ga4SnBi", "space_group": "F-43m", "property": "electric field gradients and quadrupole couplings", "method": {"name": "r²SCAN", "program": "dft", "known_error": "In our tests on 74 crystals, 83 quadrupole couplings of various elements lay typically 10% from the measured ones, and within 25% four times in five, though small ones can be far off."}, "notes": ["The gradients are for atoms at rest. Vzz is the tensor's principal value of largest size. A coupling is the size of eQVzz/h, for the isotope's tabulated quadrupole moment Q (Stone, IAEA, INDC(NDS)-0833, 2021).", "Spin–orbit coupling is left out, which can move the gradients at and beside Sn and Bi. In our tests it moved some heavy elements' by next to nothing, and Bi's in Bi₂Se₃ by over half.", "The remaining notes are on the crystal's structure and ground state.", "r²SCAN puts grey tin, the reference for Sn, about 0.1 eV per atom too far below white tin, the metal (against the real difference in Mehl et al., arXiv:2010.07168). So a metal's formation energy can be about 0.1 eV too high for each Sn atom, as our fit to measured intermetallics also finds, with a wide scatter. That changes its energy above the hull only where elemental Sn is a competing phase."], "structure": {"cell": {"a": 8.082}, "sites": [["Ga", "16e", 0.6254, 0.6254, 0.6254], ["Sn", "4a", 0, 0, 0], ["Bi", "4c", 0.25, 0.25, 0.25]], "relaxed_in": "r²SCAN", "starting_structure": "a calculated one from the Alexandria database"}, "values": {"sites": {"Ga": {"Vzz_1e21_V_per_m2": -2.42, "asymmetry": 0.0, "Vzz_axis": "along ⟨111⟩", "isotope": "69Ga", "quadrupole_coupling_size_MHz": 10.0, "highest_NQR_line_MHz": 5.01}, "Sn": {"Vzz_1e21_V_per_m2": 0.0}, "Bi": {"Vzz_1e21_V_per_m2": 0.0}}}, "ground_state": {"method": "r²SCAN", "program": "dft", "energy_above_hull_meV_per_atom": 250, "magnetic_order": "none"}, "notes_on_the_results": {"notes": ["Among the atoms of Ga, Vzz lies along 4 different directions.", "By Löwdin's projections, Ga's p orbital along the axis of Vzz holds 0.61 electrons, and the two across it 0.60 each on average. These counts move charge from anions to cations, so they compare only between sites with like neighbours, and to about 0.03 electron. In our tests an imbalance of under 0.2 electron followed the gradient poorly."]}, "run_times": {"this_property": ["r²SCAN single point with electric field gradients, 2 runs (6 atoms): 14 s (11×11×11 k-mesh) and 24 s (14×14×14 k-mesh) on 4 vCPUs (AMD EPYC).", "r²SCAN single point (6 atoms, 9×9×9 k-mesh): 10 s on 4 vCPUs (AMD EPYC).", "Together these used 3.2 vCPU-minutes."]}}